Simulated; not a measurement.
{"formula": "ZnInGaO4", "space_group": "R3m", "property": "point defect", "of": {"defect": "Sr on In's site"}, "method": {"name": "r²SCAN supercell at one k-point, searched from several starting structures in PBEsol, corrected for its size, and set against HSE06's band edges, with the energies of the states that are stable or nearly so from a larger supercell of 175 atoms", "program": "VASP 6.6.1, with our DFT code for the band edges and the permittivity, and pydefect 0.10.1 for the correction", "known_error": "Twenty-four acceptors' levels were 0.26 eV from measured ones on average, and mostly too deep, and localised holes were up to 0.8 eV too deep; formation energies were 0.5 eV off for Schottky and Frenkel pairs, nearly all in halides, and a like calculation of neutral oxygen vacancies was 0.8 eV off; those tests had no larger supercell, with which 21 acceptors' error fell from 0.22 to 0.16 eV."}, "notes": ["Charges from +1 to −1 were calculated, in a supercell of 63 atoms whose images lie 9.9 Å apart. There, at one mean-value k-point, away from Γ, VASP relaxed 16 defect structures with PBEsol, and then, with r²SCAN, the best at each charge that the defect held. A relaxation stops, often at its first step in the second functional, once it is predicted to gain under 4 meV more in the first or 8 meV in the second, and that gain is counted. One that runs out of steps may have up to 50 meV left. The size correction (after Kumagai and Oba) uses a static permittivity of 9.4 to 13.0 by axis.", "O₂ is taken as no richer than at 1000 K and 1 bar, and all else is at 0 K.", "The remaining notes are on the crystal's structure and ground state.", "The gap of an oxide of Zn, Cd, In or tetravalent Sn in r²SCAN is often half the real one."], "caution": "Some of these results are doubtful; see the notes after them.", "structure": {"cell": {"a": 3.311, "c": 25.764}, "sites": [["Zn", "3a", 0, 0, 0], ["In", "3a", 0, 0, 0.2157], ["Ga", "3a", 0, 0, 0.4316], ["O", "3a", 0, 0, 0.0977], ["O", "3a", 0, 0, 0.3553], ["O", "3a", 0, 0, 0.5074], ["O", "3a", 0, 0, 0.9235]], "relaxed_in": "r²SCAN", "starting_structure": "a calculated one from the Materials Project"}, "values": {"host_band_gap_eV": 3.01, "stable_charges": [0, -1], "further_charges_may_be_stable": true, "transition_levels": [{"charges": "0/-1", "above_valence_band_eV": 0.7, "below_conduction_band_eV": 2.31, "kind": "hole localised at the defect"}], "formation_energy_with_fermi_level_at_valence_band_top_eV": {"+1": 3.58, "0": 2.73, "-1": 3.42}, "formation_energy_with_fermi_level_in_mid_gap_eV": 1.92, "growth_for_these_energies": {"favours_the_defect": "most", "chemical_potentials_from_elements_at_0_K_eV": {"Sr": -5.34, "In": -2.98}, "in_equilibrium_with": ["the phases into which the crystal would decompose, in its place", "O₂ gas at 1000 K and 1 bar", "solid In₂O₃ from the Materials Project", "solid SrIn₂O₄ from the Materials Project"]}, "unpaired_electrons": {"0": 1, "-1": 0}}, "ground_state": {"method": "r²SCAN", "program": "our DFT code", "energy_above_hull_meV_per_atom": 22, "magnetic_order": "none"}, "notes_on_the_results": {"notes": ["Aligned by the mean electrostatic potential, HSE06's valence-band top lies 0.96 eV below r²SCAN's, and its conduction-band bottom 0.29 eV above r²SCAN's, whose gap is 1.76 eV with the supercell's settings. Unless it is said below, a deep level stays put while those edges move, so its depth changes by that edge's shift.", "With r²SCAN, VASP also relaxed the states that are stable or nearly so in a larger supercell, of 175 atoms whose images lie 12.8 Å apart, and corrected them likewise. That changed their energies by −0.05 eV at 0 with the hole trapped and −0.08 eV at −1. The results include those changes, while the structures, the relaxation that follows a capture and any other state's energy are the first cell's. Counting from the valence-band top, the first cell alone gave (0/−1) at 0.74 eV.", "At the level (0/−1) the hole is localised on and around one Zn (one with 4 O neighbours). Its energy is taken from the orbital that it empties, in the distorted cell with that orbital filled, since r²SCAN would spread it out, and moves with the valence-band top from r²SCAN to HSE06. It isn't known whether the defect can turn positive, since no starting structure put a second hole into the first one's distortion.", "At a charge of −1, it has 7 O at 2.42 to 2.86 Å, where In had 7 O at 2.19 to 3.04 Å. At a charge of 0 the defect has the localised hole. 30% of its orbital is on one Zn, with 51% in all on four O nearby. The Zn's 4 bonds to O, of 1.93 to 2.00 Å, change by between −0.05 and +0.02 Å.", "These energies put the crystal 22 meV per atom above its competing phases of other formulas, which is within the functional's error, so it is taken as level with them, which narrows the chemical potentials' range or fixes them.", "The following capture's numbers are only for information, and aren't settled, since the carrier is loosely trapped, and in GaN such a one's emission came out 0.8 eV too low. At a charge of 0 the defect can capture an electron from the conduction-band bottom, which frees 2.31 eV. The atoms then move, by 2.3 amu^½ Å in mass-weighted distance, and give 0.74 eV to phonons, so the emission peaks at 1.57 eV. Of that relaxation, 0.30 eV is the correction for the cell's size, mostly for the ions' polarisation beyond it. The motion and its forces are only those within the cell. By the forces that set off that motion, the phonons' mean energy is 58 meV, and so the Huang–Rhys factor is 13. That makes the band 0.49 eV wide at half its height in the cold, and 0.54 eV at 300 K. The two states' parabolas cross 0.83 eV up, which is the classical barrier to capture without light. Any error in HSE06's gap passes into these energies.", "By this method a hole also traps itself in the perfect crystal, by perhaps 0.25 eV, so no more than the rest of its depth binds it to the defect.", "In GaN, two holes that spread as far over their neighbours as this one still came out about 0.2 eV too deep in the larger supercell. Only the nearest neighbours are listed, so longer bonds may be left out. HSE06 often makes so wide a gap too narrow, by a few tenths of an eV or, in the widest, by over 2 eV, so levels may lie further from one edge or both than is given, and one just inside the true gap may be missed. The edges' error also passes into the formation energies of charged states, and of those with a shallow or localised carrier.", "The functionals r²SCAN, HSE06 and DD-RSH-CAM agree that this defect can turn negative (an acceptor level), but not on whether it can also turn positive (a donor level): in r²SCAN and HSE06 it is stable at a charge of 0 and −1; in DD-RSH-CAM at +1, 0 and −1. A level counts here however deep it is, and needn't dope the crystal. Further charges may be stable in each. The one level that can be compared is (0/−1): r²SCAN and DD-RSH-CAM put it 23% and 37% of the way up their gaps, and differ by 14% of the gap. Levels that aren't settled in HSE06 are left out of this comparison, and the functionals may differ more on those. These results aren't independent: each hybrid starts from r²SCAN's structures and spins and tries no other charge, and r²SCAN takes HSE06's band edges.", "Across a series of dopants on In's site in this crystal, r²SCAN, HSE06 and DD-RSH-CAM only partly agree on the trend of the levels that all three give as values. Among 10 dopants, 23 pairs of those levels have the same charges and lie at least 5% of the gap apart in some functional, and all three put 18 of these pairs in the same order. That leaves out any level that one of them doesn't settle, on which they may agree less. On whether a dopant can turn positive, negative, both or neither anywhere in the gap, they agree for 10 of the 11 whose stable charges all three give."]}, "run_times": {"this_property": ["Our DFT code, r²SCAN single point (7 atoms, 121 k-points): 4 s on 4 vCPUs (AMD EPYC).", "Our DFT code, HSE06 single point with band energies (7 atoms, 121 k-points, bands at 3 k-points): 31 s on 16 vCPUs (AMD EPYC).", "Our DFT code, r²SCAN single point with band energies (7 atoms, 432 k-points, bands at 4 k-points): 5 s on 4 vCPUs (AMD EPYC).", "Our DFT code, r²SCAN DFPT Γ-point phonons, permittivity and Born charges with their ground state (7 atoms, 256 k-points, further k-points of its own for the field's response): 15 s on 16 vCPUs (AMD EPYC).", "pydefect, finite-size charge corrections, 22 runs: 1 to 5 s each on 4 vCPUs, summing to 57 s.", "Its runs, timed or not, include those on the perfect crystal, and any on an element, but not those behind its hull of competing phases."]}}